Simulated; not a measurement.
{"formula": "ZnBeS2", "space_group": "Cm", "property": "refractive index and optical absorption", "method": {"name": "r²SCAN by independent particles, moved to HSE06's gap, without excitons, local fields, phonons or spin–orbit coupling", "program": "dft", "known_error": "In our tests on 54 crystals with direct gaps over 1.2 eV, it missed the refractive index measured below the gap by 3% on average, while Abbe numbers were about a quarter too high, and absorption near the edge was often only half the measured."}, "notes": ["Coordinates of k are in the reciprocal axes of the conventional cell.", "The remaining notes are on the crystal's structure and ground state.", "The gap in r²SCAN is typically 20 to 30% too narrow, by our tests."], "values": {"refractive_index_at_long_wavelengths": 2.27, "electronic_permittivity": 5.14, "refractive_index_at_589_nm": 2.34, "refractive_index_at_589_nm_by_polarisation": {"along b": 2.32, "along a": 2.33, "perpendicular to the ab plane": 2.36}, "birefringence_at_long_wavelengths": 0.029, "birefringence_at_589_nm": 0.032, "abbe_number": 26, "onset_of_direct_absorption_at_1_per_μm_eV": 4.67, "onset_above_band_gap_eV": 0.59, "onset_of_direct_absorption_at_10_per_μm_eV": 5.25, "direct_absorption_at_589_nm_per_μm": 0, "efficiency_of_an_ideal_solar_cell_0.5_μm_thick_by_direct_absorption_percent": 0.0}, "structure": {"cell": {"a": 11.983, "b": 3.611, "c": 6.317, "beta": 99.55}, "sites": [["Zn", "2a", 0, 0, 0], ["Zn", "2a", 0.2434, 0, 0.7345], ["Be", "2a", 0.4926, 0, 0.4851], ["Be", "2a", 0.7488, 0, 0.2483], ["S", "2a", 0.1962, 0, 0.0763], ["S", "2a", 0.4392, 0, 0.7849], ["S", "2a", 0.6717, 0, 0.5272], ["S", "2a", 0.9284, 0, 0.3209]], "relaxed_in": "r²SCAN", "starting_structure": "a calculated one from the Alexandria database"}, "ground_state": {"method": "r²SCAN", "program": "dft", "energy_above_hull_meV_per_atom": 23, "magnetic_order": "none"}, "notes_on_the_results": {"notes": ["Every transition is moved up by 0.59 eV, which makes the least direct gap 4.41 eV, as in HSE06. The band gap in HSE06 is 4.08 eV, and without phonons nothing is absorbed between the two.", "The transition across r²SCAN's least direct gap, at a point near k = (0.89, 0, −0.11), is weak: its Kane energy 2|p|²/m is 0.06 eV, as a mean over polarisations. The first transition at that point whose mean Kane energy is 1 eV or more lies 0.89 eV higher.", "Some polarisation reaches 1 per μm at 4.58 eV, and at 4.81 eV all of them do, a spread of 0.23 eV. The first polarisation lies along b and the last at 42° from c, 90° apart.", "Up to 11 eV, the mean ε₂, smoothed, has a peak of 14 at 7.3 eV.", "The onsets share the error of HSE06's gap. In our tests on crystals other than halides to which it gave 4 to 6 eV, HSE06 missed 14 measured band gaps by 0.4 eV on average, nearly always too narrow, and 28 edges of absorption by as much, either way."]}, "run_times": {"this_property": ["HSE06 single point with band energies (8 atoms, 36 k-points, bands at 3 k-points): 10 s on 16 vCPUs (AMD EPYC).", "r²SCAN single point with independent-particle optics, 2 runs (8 atoms, 128 k-points): 15 s (1 k-point for the optics, 16 empty bands) and 3.7 min (28 empty bands) on 4 vCPUs (AMD EPYC).", "Together these used 19 vCPU-minutes."]}}